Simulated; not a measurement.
{"formula": "CsLiCl2", "space_group": "C2/c", "property": "spin–orbit splittings at the band edges", "method": {"name": "r²SCAN with spin–orbit coupling", "program": "dft", "known_error": "In our tests on 11 semiconductors with no atom heavier than tellurium, r²SCAN's split-off energies were typically 5% under the measured ones (in Carrier and Wei, arXiv:cond-mat/0403409), while its gaps are usually too narrow, and its spin splittings have had only one test against measurement (Sakano et al., arXiv:1205.3005)."}, "notes": ["The bands, and so the gap, were made self-consistent with spin–orbit coupling, with no atom moved.", "The crystal has an inversion, which with time reversal keeps every level twofold, so no band's spins are split.", "The remaining notes are on the crystal's structure and ground state.", "The gap of a halide in r²SCAN+rVV10 is typically 25 to 35% too narrow, by our tests."], "values": {"r²SCAN_gap_without_the_coupling_eV": 6.06, "r²SCAN_gap_with_the_coupling_eV": 6.03, "valence_top_at": "Γ", "conduction_bottom_at": "Γ", "valence_spin_splitting_meV": 0, "valence_spin_splitting_coefficient_α_eV_Å": 0, "conduction_spin_splitting_meV": 0, "conduction_spin_splitting_coefficient_α_eV_Å": 0}, "structure": {"cell": {"a": 7.164, "b": 13.422, "c": 9.691, "beta": 97.26}, "sites": [["Cs", "8f", 0.2216, 0.0983, 0.4364], ["Li", "8f", 0.2409, 0.1974, 0.8665], ["Cl", "4e", 0, 0.3168, 0.25], ["Cl", "4e", 0, 0.8969, 0.25], ["Cl", "8f", 0.2004, 0.3677, 0.9081]], "relaxed_in": "r²SCAN+rVV10", "starting_structure": "a calculated one from the Materials Project"}, "ground_state": {"method": "r²SCAN+rVV10", "program": "dft", "energy_above_hull_meV_per_atom": 2, "magnetic_order": "none"}, "notes_on_the_results": {"notes": ["Without the coupling, neither edge is a threefold level that lies clear of the other bands, so no split-off energy is given."]}, "run_times": {"this_property": ["r²SCAN single point (16 atoms, 24 k-points): 13 s on 4 vCPUs (AMD EPYC).", "r²SCAN single point (16 atoms, 96 k-points): 8 s on 16 vCPUs (AMD EPYC).", "r²SCAN single point with band energies (16 atoms, 24 k-points, bands at 66 k-points): 13 s on 16 vCPUs (AMD EPYC).", "r²SCAN single point with band energies (16 atoms, 24 k-points, bands at 5 k-points): 14 s on 4 vCPUs (AMD EPYC).", "r²SCAN+SOC single point with band energies (16 atoms, 24 k-points, with a search for the band edges over many further k-points): 27 s on 16 vCPUs (AMD EPYC).", "Together these used 15 vCPU-minutes."]}}